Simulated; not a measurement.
{"formula": "Ag2SnTeS2", "space_group": "Cmc2_1", "property": "electronic permittivity and Born charges", "method": {"name": "HSE06 perturbation theory, with the ions held, on the structure from r²SCAN+rVV10", "program": "dft", "known_error": "In our tests of HSE06 on 19 crystals without moments, the electronic permittivity was typically 2% from the measured one, and at worst 35% too low."}, "notes": ["The indices and the reflectance, at normal incidence, hold well below the gap and above the vibrations, and the polarisability is by Clausius and Mossotti's relation. A single permittivity is a mean over directions, and the single index and the reflectance follow from the mean electronic permittivity. The principal indices are listed lowest first, and the birefringence is their spread.", "Tensors have x along a and y in the plane of a and b, and a Born tensor is that of the atom at its site's listed position, with a row for each direction of the field.", "The structure's stability wasn't tested in HSE06.", "The values leave out spin–orbit coupling.", "The remaining notes are on the crystal's structure and ground state.", "r²SCAN+rVV10 puts Cu's and Ag's filled d levels too high, so such a compound's gap is typically 0.6 to 1.1 eV too narrow, and can close."], "caution": "Some of these results are doubtful; see the notes after them.", "structure": {"cell": {"a": 12.358, "b": 7.323, "c": 7.091}, "sites": [["Ag", "8b", 0.1831, 0.1474, 0], ["Sn", "4a", 0, 0.3117, 0.4404], ["Te", "4a", 0, 0.3203, 0.8373], ["S", "8b", 0.1658, 0.1672, 0.3528]], "relaxed_in": "r²SCAN+rVV10", "starting_structure": "a calculated one from the Alexandria database"}, "values": {"electronic_permittivity": 7.54, "refractive_index": 2.75, "principal_refractive_indices": [2.654, 2.748, 2.831], "birefringence": 0.176, "reflectance_below_the_gap": 0.217, "electronic_polarisability_Å3_per_formula_unit": 26.3, "electronic_permittivity_tensor": [[7.04, 0, 0], [0, 7.55, 0], [0, 0, 8.01]], "born_charges_e": [{"site": "Ag", "mean": 1.13, "tensor": [[1.03, 0.1, -0.09], [0.15, 1.15, 0.06], [-0.07, 0.03, 1.21]]}, {"site": "Sn", "mean": 3.08, "tensor": [[2.81, 0, 0], [0, 2.94, 0.53], [0, -0.38, 3.5]]}, {"site": "Te", "mean": -1.38, "tensor": [[-0.58, 0, 0], [0, -1.4, -0.57], [0, -0.59, -2.16]]}, {"site": "S", "mean": -1.98, "tensor": [[-2.15, 0.31, 0.19], [0.51, -1.92, -0.18], [0.24, -0.11, -1.88]]}]}, "ground_state": {"method": "r²SCAN+rVV10", "program": "dft", "energy_above_hull_meV_per_atom": 79, "magnetic_order": "none"}, "notes_on_the_results": {"notes": ["The DFT code puts the error of ε∞ from its k-points at 0.2, or 2.7% of its mean, which is within the 5% that we allow.", "Where the gap without exact exchange is narrow or closed, as it is here, HSE06's electronic permittivity can be far off."]}, "run_times": {"this_property": ["HSE06 single point (12 atoms, 3×3×3 k-mesh): 29 s on 16 vCPUs (Intel Xeon).", "HSE06 DFPT permittivity and Born charges with their ground state (12 atoms, 3×3×3 k-mesh, 8×8×8 k-mesh for the field's response in a reduced basis, 2×2×2 k-mesh for the exact exchange in that response): 24 min on 32 vCPUs (Intel Xeon).", "Together these used 13 vCPU-hours."]}}